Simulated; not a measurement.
{"formula": "Ca2YAu2", "space_group": "P4/mbm", "property": "optical response and colour of a metal", "method": {"name": "r²SCAN", "program": "dft", "known_error": "In our tests on 21 metals, its reflectance near 633 nm missed the measured one by 4 percentage points in the median, but by 19 to 28 in copper, TiN and AuAl₂, and in an earlier test by 38 in VN."}, "notes": ["The spectrum is that of independent particles, without local fields or spin–orbit coupling. The free electrons' damping isn't calculated, but taken as 0.1 eV. The transitions between bands are smeared by 0.1 eV, and their lifetimes, which would smooth peaks and dips, are left out.", "A reflectance is a flat surface's at normal incidence, and the colour is that of its mirror reflection in daylight. They and ε are means over polarisations. The film is free-standing and has that mean ε, and the sunlight is AM1.5G. The sphere is far smaller than the wavelength, and a value for a range is a mean over photon energy.", "r²SCAN puts the filled d bands of Au too high, so any transitions from them begin too low, in a true metal by some tenths of an eV.", "The lowest plasmon is taken as the first energy at which ε₁ rises through zero with an ε₂ under 2, or under 5 if that zero is sharp. The strongest peak of energy loss can lie far higher."], "values": {"unscreened_plasma_energy_of_free_electrons_eV": 2.73, "least_unscreened_plasma_energy_over_polarisations_eV": 2.4, "polarisation_of_plasmon_and_onset": "along c", "lowest_plasmon_eV": 3.91, "interband_onset_eV": null, "width_of_clear_window_above_plasmon_eV": 0.0, "reflectance_percent": {"450 nm": 61, "550 nm": 66, "633 nm": 66, "650 nm": 67}, "permittivity_at_633_nm": {"ε1": -11, "ε2": 14}, "interband_ε2": {"0.5 eV": 60, "0.75 eV": 46, "1 eV": 37, "1.25 eV": 31, "1.5 eV": 27, "2 eV": 13, "3 eV": 3.7, "5 eV": 4.6}, "plasmonic_quality_−ε1/ε2_at_633_nm": 0.78, "colour_CIELAB": {"L*": 84, "a*": 1, "b*": 3, "C*": 3}, "sunlight_absorbed_by_an_opaque_piece_percent": 35, "daylight_through_a_10_nm_film_percent": 36, "width_of_hyperbolic_range_eV": 0.0, "absorption_of_a_small_sphere_in_water_um2_per_um3": {"400 to 700 nm": 34, "700 to 1350 nm": 4.9}, "mean_interband_ε2_from_800_to_2500_nm": 39}, "structure": {"cell": {"a": 7.76, "c": 4.39}, "sites": [["Ca", "4g", 0.1639, 0.6639, 0], ["Y", "2b", 0, 0, 0.5], ["Au", "4h", 0.3654, 0.8654, 0.5]], "relaxed_in": "r²SCAN", "starting_structure": "a calculated one from the Alexandria database"}, "ground_state": {"method": "r²SCAN", "program": "dft", "energy_above_hull_meV_per_atom": 50, "magnetic_order": "none"}, "notes_on_the_results": {"notes": ["The free electrons' plasma energy is 2.73 eV (2.4 across c and 3.3 along c). The plasmon is given for light polarised along c, where the crystal conducts best. That polarisation's ε₁ first rises through zero at 3.61 eV, but with an ε₂ of 2.6 that is too damped to count as a plasmon. With such a loss a zero counts only if its width is under a fifth of its energy, and this one's width is 1.26 eV. The lowest zero that is sharp, or has little loss, is the plasmon at 3.91 eV. By axis, the lowest plasmons are: none under 8 eV (a zero at 0.62 eV is too damped) across c and 3.91 eV (a zero at 3.61 eV is too damped) along c.", "Up to 8 eV, the mean ε₂ of the transitions between bands has a local peak of 6.5 at 5.4 eV. For light polarised along c, the ε₂ of the transitions between bands is already over 1 at 0.3 eV, the lowest energy that is looked at, so no onset is given. It is over 1 at the plasmon, so no clear window, in which it would stay under 1, opens there.", "At 633 nm, depending on the polarisation, it reflects 69% across c and 61% along c, a contrast of 8 points.", "Between 0.5 and 5 eV, a small sphere of it in water absorbs with its most prominent peak at 3.21 eV, where its cross-section for each volume is 97 μm² per μm³ and ε is −3.1 + 3.2i for the polarisation that absorbs most. The sphere's plasmon needs ε₁ near −3.5 and a small ε₂.", "From 5.47 eV to 6.33 eV, ε₁ is negative for one polarisation and positive for another, and that is the widest of several such stretches. But to count as hyperbolic it has to be larger in size than ε₂ in both, and no such range is 0.05 eV wide. Within that stretch it comes nearest at 5.82 eV, where ε is −1.9 + 5.7i across c and 1.9 + 5.5i along c."]}, "run_times": {"this_property": ["r²SCAN single point with independent-particle optics (10 atoms, 216 k-points, 173 bands, k·p interpolation between the k-points): 2.1 min on 4 vCPUs (AMD EPYC)."]}}